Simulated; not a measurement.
{"series": "Wet etching by HF, with 3 further water molecules: Si–H, with H or F on the centre", "what_changes": "the number of F groups on the centre", "about": "These values are gathered from the members' own records, and the series may have further members that aren't given here. A pair of members is compared in the methods that have both. The methods disagree on it if two put it in opposite orders, each by more than any stated margin, and it's otherwise too close to tell if one is within that margin. Signs are counted likewise. A percentage is null where the mean size is within the margin. Agreement between methods doesn't show that they're right.", "quantities": [{"quantity": "the free-energy barrier at 25 °C, in kJ/mol, as the largest rise from the separate reactants, their complex or an intermediate", "methods_and_checks": ["Each cluster is a free molecule, whose name gives the bond that breaks after a dash, or as atoms 1 and 2 of its SMILES, and one step's rate isn't a film's etch rate. The functionals' values are def2-TZVPD single points by PySCF 2.15.1, in SMD water unless another continuum is named, on B3LYP-D4's structures, which a learned potential proposed, and with B3LYP-D4's vibrations. Any CCSD(T) is Psi4 1.11's DLPNO, with MP2's correction to the basis limit and ωB97M-V's solvation. The separate reactants are the cluster alone, and the etchant with its waters, each at 1 mol/L but for water, which is pure. Every method's barrier is along the path whose top is the lowest found by ωB97M-V, though it may start from a minimum beside that path, and every method's highest free energy is on that same path, which needn't be the lowest by the other methods. These calculations missed their check against measurements. ωB97M-V's barriers are 13 kJ/mol (17%) off on average for molecules in water, and order 49 of 53 clearly different pairs rightly, but its differences are about as far off as the measured ones are large. Against films' etch rates it's 27 kJ/mol (30%) off for Si, Ge and their compounds, and 44 (54%) too low for metals' oxides. It orders only 24 of 35 clear pairs of films rightly, and wrongly makes nitride faster than silica in dilute HF, and Ge slower than Si in H₂O₂."], "members": [{"member": "SiH₃–H", "note": "Associative.", "ωB97M-V": 83.5, "PBE0-D3(BJ)": 81.3, "r²SCAN-D4": 76.7, "LC-ωPBE-D3(BJ)": 83.2, "CCSD(T)": 97.0, "ωB97M-V in C-PCM": 94.6}, {"member": "SiHF₂–H", "note": "Associative.", "ωB97M-V": 55.8, "PBE0-D3(BJ)": 50.5, "r²SCAN-D4": 35.5, "LC-ωPBE-D3(BJ)": 59.4, "CCSD(T)": 60.9, "ωB97M-V in C-PCM": 61.2}, {"member": "SiF₃–H", "note": "Associative.", "ωB97M-V": 48.3, "PBE0-D3(BJ)": 48.2, "r²SCAN-D4": 34.2, "LC-ωPBE-D3(BJ)": 47.8, "CCSD(T)": 59.6, "ωB97M-V in C-PCM": 60.7}], "agreement": {"margin": 4.0, "all methods": {"on_each_member's_sign": {"agree": 3, "disagree": 0}, "on_each_pair's_order": {"agree": 2, "disagree": 0, "too_close_to_tell": 1}}, "PBE0-D3(BJ) against ωB97M-V": {"on_each_member's_sign": {"agree": 3, "disagree": 0}, "on_each_pair's_order": {"agree": 2, "disagree": 0, "too_close_to_tell": 1}, "mean_difference": -2.53, "mean_absolute_difference_as_percent_of_the_mean_size": 4.1, "mean_absolute_difference_in_changes_between_members_as_percent_of_their_mean_size": 14.8}, "r²SCAN-D4 against ωB97M-V": {"on_each_member's_sign": {"agree": 3, "disagree": 0}, "on_each_pair's_order": {"agree": 2, "disagree": 0, "too_close_to_tell": 1}, "mean_difference": -13.7, "mean_absolute_difference_as_percent_of_the_mean_size": 22.0, "mean_absolute_difference_in_changes_between_members_as_percent_of_their_mean_size": 38.4}, "LC-ωPBE-D3(BJ) against ωB97M-V": {"on_each_member's_sign": {"agree": 3, "disagree": 0}, "on_each_pair's_order": {"agree": 3, "disagree": 0}, "mean_difference": 0.933, "mean_absolute_difference_as_percent_of_the_mean_size": 2.3, "mean_absolute_difference_in_changes_between_members_as_percent_of_their_mean_size": 11.6}, "CCSD(T) against ωB97M-V": {"on_each_member's_sign": {"agree": 3, "disagree": 0}, "on_each_pair's_order": {"agree": 2, "disagree": 0, "too_close_to_tell": 1}, "mean_difference": 9.97, "mean_absolute_difference_as_percent_of_the_mean_size": 15.9, "mean_absolute_difference_in_changes_between_members_as_percent_of_their_mean_size": 23.9}, "ωB97M-V in C-PCM against ωB97M-V": {"on_each_member's_sign": {"agree": 3, "disagree": 0}, "on_each_pair's_order": {"agree": 2, "disagree": 0, "too_close_to_tell": 1}, "mean_difference": 9.63, "mean_absolute_difference_as_percent_of_the_mean_size": 15.4, "mean_absolute_difference_in_changes_between_members_as_percent_of_their_mean_size": 19.9}}}, {"quantity": "the path's highest free energy above the separate reactants at 25 °C, in kJ/mol", "methods_and_checks": ["Each cluster is a free molecule, whose name gives the bond that breaks after a dash, or as atoms 1 and 2 of its SMILES, and one step's rate isn't a film's etch rate. The functionals' values are def2-TZVPD single points by PySCF 2.15.1, in SMD water unless another continuum is named, on B3LYP-D4's structures, which a learned potential proposed, and with B3LYP-D4's vibrations. Any CCSD(T) is Psi4 1.11's DLPNO, with MP2's correction to the basis limit and ωB97M-V's solvation. The separate reactants are the cluster alone, and the etchant with its waters, each at 1 mol/L but for water, which is pure. Every method's barrier is along the path whose top is the lowest found by ωB97M-V, though it may start from a minimum beside that path, and every method's highest free energy is on that same path, which needn't be the lowest by the other methods. These calculations missed their check against measurements. ωB97M-V's barriers are 13 kJ/mol (17%) off on average for molecules in water, and order 49 of 53 clearly different pairs rightly, but its differences are about as far off as the measured ones are large. Against films' etch rates it's 27 kJ/mol (30%) off for Si, Ge and their compounds, and 44 (54%) too low for metals' oxides. It orders only 24 of 35 clear pairs of films rightly, and wrongly makes nitride faster than silica in dilute HF, and Ge slower than Si in H₂O₂."], "members": [{"member": "SiH₃–H", "ωB97M-V": 83.5, "PBE0-D3(BJ)": 81.3, "r²SCAN-D4": 76.7, "LC-ωPBE-D3(BJ)": 83.2, "CCSD(T)": 97.0, "ωB97M-V in C-PCM": 94.6}, {"member": "SiHF₂–H", "ωB97M-V": 55.8, "PBE0-D3(BJ)": 50.5, "r²SCAN-D4": 35.5, "LC-ωPBE-D3(BJ)": 59.4, "CCSD(T)": 60.9, "ωB97M-V in C-PCM": 61.2}, {"member": "SiF₃–H", "ωB97M-V": 47.3, "PBE0-D3(BJ)": 48.2, "r²SCAN-D4": 29.5, "LC-ωPBE-D3(BJ)": 47.8, "CCSD(T)": 59.6, "ωB97M-V in C-PCM": 60.7}], "agreement": {"margin": 4.0, "all methods": {"on_each_member's_sign": {"agree": 3, "disagree": 0}, "on_each_pair's_order": {"agree": 2, "disagree": 0, "too_close_to_tell": 1}}, "PBE0-D3(BJ) against ωB97M-V": {"on_each_member's_sign": {"agree": 3, "disagree": 0}, "on_each_pair's_order": {"agree": 2, "disagree": 0, "too_close_to_tell": 1}, "mean_difference": -2.2, "mean_absolute_difference_as_percent_of_the_mean_size": 4.5, "mean_absolute_difference_in_changes_between_members_as_percent_of_their_mean_size": 17.1}, "r²SCAN-D4 against ωB97M-V": {"on_each_member's_sign": {"agree": 3, "disagree": 0}, "on_each_pair's_order": {"agree": 3, "disagree": 0}, "mean_difference": -15.0, "mean_absolute_difference_as_percent_of_the_mean_size": 24.1, "mean_absolute_difference_in_changes_between_members_as_percent_of_their_mean_size": 37.3}, "LC-ωPBE-D3(BJ) against ωB97M-V": {"on_each_member's_sign": {"agree": 3, "disagree": 0}, "on_each_pair's_order": {"agree": 3, "disagree": 0}, "mean_difference": 1.27, "mean_absolute_difference_as_percent_of_the_mean_size": 2.4, "mean_absolute_difference_in_changes_between_members_as_percent_of_their_mean_size": 10.8}, "CCSD(T) against ωB97M-V": {"on_each_member's_sign": {"agree": 3, "disagree": 0}, "on_each_pair's_order": {"agree": 2, "disagree": 0, "too_close_to_tell": 1}, "mean_difference": 10.3, "mean_absolute_difference_as_percent_of_the_mean_size": 16.6, "mean_absolute_difference_in_changes_between_members_as_percent_of_their_mean_size": 23.2}, "ωB97M-V in C-PCM against ωB97M-V": {"on_each_member's_sign": {"agree": 3, "disagree": 0}, "on_each_pair's_order": {"agree": 2, "disagree": 0, "too_close_to_tell": 1}, "mean_difference": 9.97, "mean_absolute_difference_as_percent_of_the_mean_size": 16.0, "mean_absolute_difference_in_changes_between_members_as_percent_of_their_mean_size": 22.1}}}, {"quantity": "the free energy of the whole reaction with the neutral reagent, between separate molecules with no explicit water at 25 °C, in kJ/mol", "methods_and_checks": ["Each cluster is a free molecule, whose name gives the bond that breaks after a dash, or as atoms 1 and 2 of its SMILES, and one step's rate isn't a film's etch rate. The functionals' values are def2-TZVPD single points by PySCF 2.15.1, in SMD water unless another continuum is named, on B3LYP-D4's structures, which a learned potential proposed, and with B3LYP-D4's vibrations. Any CCSD(T) is Psi4 1.11's DLPNO, with MP2's correction to the basis limit and ωB97M-V's solvation. The separate reactants are the cluster alone, and the etchant with its waters, each at 1 mol/L but for water, which is pure.", "Against eight measured equilibria, ωB97M-V's net reactions are 28 kJ/mol (109%) too favourable for the four in which HF replaces a borate's OH, and 6 (47%) off on average for the rest.", "Against the NBS tables (Wagman et al., J. Phys. Chem. Ref. Data 11, Suppl. 2, 1982), ωB97M-V in SMD hydrates a lone HF 14 kJ/mol (43%) too weakly, and a water 4 kJ/mol (16%) too strongly, which by itself makes the side with HF too high."], "members": [{"member": "SiH₃–H", "ωB97M-V": -87.5, "PBE0-D3(BJ)": -78.3, "r²SCAN-D4": -92.1, "LC-ωPBE-D3(BJ)": -82.3, "CCSD(T)": -87.3, "ωB97M-V in C-PCM": -92.0}, {"member": "SiHF₂–H", "ωB97M-V": -117.3, "PBE0-D3(BJ)": -109.4, "r²SCAN-D4": -126.5, "LC-ωPBE-D3(BJ)": -111.1, "CCSD(T)": -118.5, "ωB97M-V in C-PCM": -122.2}, {"member": "SiF₃–H", "ωB97M-V": -96.7, "PBE0-D3(BJ)": -89.9, "r²SCAN-D4": -107.9, "LC-ωPBE-D3(BJ)": -90.4, "CCSD(T)": -99.8, "ωB97M-V in C-PCM": -102.1}], "agreement": {"margin": 4.0, "all methods": {"on_each_member's_sign": {"agree": 3, "disagree": 0}, "on_each_pair's_order": {"agree": 3, "disagree": 0}}, "PBE0-D3(BJ) against ωB97M-V": {"on_each_member's_sign": {"agree": 3, "disagree": 0}, "on_each_pair's_order": {"agree": 3, "disagree": 0}, "mean_difference": 7.97, "mean_absolute_difference_as_percent_of_the_mean_size": 7.9, "mean_absolute_difference_in_changes_between_members_as_percent_of_their_mean_size": 8.1}, "r²SCAN-D4 against ωB97M-V": {"on_each_member's_sign": {"agree": 3, "disagree": 0}, "on_each_pair's_order": {"agree": 3, "disagree": 0}, "mean_difference": -8.33, "mean_absolute_difference_as_percent_of_the_mean_size": 8.3, "mean_absolute_difference_in_changes_between_members_as_percent_of_their_mean_size": 22.1}, "LC-ωPBE-D3(BJ) against ωB97M-V": {"on_each_member's_sign": {"agree": 3, "disagree": 0}, "on_each_pair's_order": {"agree": 3, "disagree": 0}, "mean_difference": 5.9, "mean_absolute_difference_as_percent_of_the_mean_size": 5.9, "mean_absolute_difference_in_changes_between_members_as_percent_of_their_mean_size": 3.7}, "CCSD(T) against ωB97M-V": {"on_each_member's_sign": {"agree": 3, "disagree": 0}, "on_each_pair's_order": {"agree": 3, "disagree": 0}, "mean_difference": -1.37, "mean_absolute_difference_as_percent_of_the_mean_size": 1.5, "mean_absolute_difference_in_changes_between_members_as_percent_of_their_mean_size": 11.1}, "ωB97M-V in C-PCM against ωB97M-V": {"on_each_member's_sign": {"agree": 3, "disagree": 0}, "on_each_pair's_order": {"agree": 3, "disagree": 0}, "mean_difference": -4.93, "mean_absolute_difference_as_percent_of_the_mean_size": 4.9, "mean_absolute_difference_in_changes_between_members_as_percent_of_their_mean_size": 3.0}}}]}